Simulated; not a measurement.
{"formula": "Ge", "space_group": "P6_3/mmc", "property": "point defect", "of": {"defect": "interstitial Cu"}, "method": {"name": "r²SCAN supercell at one k-point, searched from several starting structures in PBEsol, corrected for its size, and set against HSE06's band edges", "program": "VASP 6.6.1, with our DFT code for the band edges and the permittivity, and pydefect 0.10.1 for the correction", "known_error": "This sort of defect wasn't checked systematically, but donors' levels deeper than 0.1 eV were 0.4 eV from measured ones on average, and anion vacancies' 0.6 eV; formation energies were 0.5 eV off for Schottky and Frenkel pairs, nearly all in halides, and a like calculation of neutral oxygen vacancies was 0.8 eV off; those tests had no host whose gap r²SCAN closes."}, "notes": ["Where Cu has a partly filled d or f shell, its levels are less sure, since r²SCAN misplaces such a shell."], "caution": "Some of these results are doubtful; see the notes after them.", "structure": {"cell": {"a": 3.996, "c": 6.603}, "sites": [["Ge", "4f", "1/3", "2/3", 0.063]], "relaxed_in": "r²SCAN", "starting_structure": "a calculated one from the Materials Project"}, "values": {"host_band_gap_eV": 0.39, "stable_charges": [1, 0], "transition_levels": [{"charges": "+1/0", "above_valence_band_eV": 0.38, "below_conduction_band_eV": 0.01, "kind": "shallow donor"}], "formation_energy_with_fermi_level_at_valence_band_top_eV": {"+1": 1.71, "0": 2.09, "-1": 2.96}, "formation_energy_with_fermi_level_in_mid_gap_eV": 1.9, "growth_for_these_energies": {"favours_the_defect": "most", "chemical_potentials_from_elements_at_0_K_eV": {"Cu": 0.0}, "in_equilibrium_with": ["elemental Cu"]}}, "measured": ["Measured on Ge (Fd-3m): defect level above the valence band 0.23 eV (for Cu, interstitial Cu, deep donor, level H3, p-type, DLTS).", "Measured on Ge (Fd-3m): defect level above the valence band 0.23 eV (single crystal, for Cu, interstitial, deep donor, DLTS)."], "ground_state": {"method": "r²SCAN", "program": "our DFT code", "energy_above_hull_meV_per_atom": 16, "magnetic_order": "none"}, "notes_on_the_results": {"notes": ["Charges from +3 to −1 were calculated, in a supercell of 48 atoms whose images lie 10.4 Å apart. There, at one mean-value k-point, away from Γ, VASP relaxed twelve defect structures with PBEsol, and then, with r²SCAN, the best at each charge that the defect held. A relaxation stops, often at its first step in the second functional, once it is predicted to gain under 4 meV more in the first or 8 meV in the second, and that gain is counted. One that runs out of steps may have up to 50 meV left. The size correction (after Kumagai and Oba) uses a static permittivity of 13.9 to 15.6 by axis, from our DFT code's perturbation theory with r²SCAN. That functional gives this crystal a direct gap of only 0.10 eV, so the permittivity is a rough one, from a coarse k-mesh that avoids the points of high symmetry.", "Aligned by the mean electrostatic potential, HSE06's valence-band top lies 0.11 eV below r²SCAN's, and its conduction-band bottom 0.17 eV above r²SCAN's, whose gap is 0.11 eV with the supercell's settings. Unless it is said below, a deep level stays put while those edges move, so its depth changes by that edge's shift.", "The level (+1/0) is shallow: no deeper state of its electron was found by a search that began in PBEsol, and a hydrogen-like model with a calculated band mass of 0.12 free-electron masses binds it by under 0.01 eV. No negative state was found to be stable in the gap (though the crossing (+1/−1) lies only 0.24 eV inside the conduction band).", "At a charge of +1, it has 6 Ge at 2.44 Å.", "At a charge of −1 it or the atoms near it can rearrange, but the best such structure that was found misses being stable by 0.48 eV where it comes nearest: it has 12 Ge at 2.59 to 3.13 Å.", "With so narrow a gap in r²SCAN the bands are far from parabolic, so the band mass is rough, and so is a shallow level's depth. Only the nearest neighbours are listed, so longer bonds may be left out.", "The remaining notes are on the crystal's structure and ground state.", "Another structure of this formula, a measured one (COD 9011999) in space group Fd-3m, lies 15 meV per atom below the crystal.", "In r²SCAN, a gap as narrow as this crystal's is often half the real one, or less."]}, "run_times": {"this_property": ["Our DFT code, r²SCAN single point, 2 runs (4 atoms): 5 s (144 k-points) and 12 s (2,890 k-points) on 4 vCPUs (AMD EPYC).", "Our DFT code, HSE06 single point with band energies, 3 runs (4 atoms, 196 k-points): from 17 s (bands at 1 k-point) to 19 s (bands at 3 k-points) on 16 vCPUs (AMD EPYC), summing to 55 s.", "Our DFT code, r²SCAN single point with band energies (4 atoms, 320 k-points, bands at 4 k-points): 4 s on 4 vCPUs (AMD EPYC).", "Our DFT code, r²SCAN DFPT permittivity and Born charges with their ground state (4 atoms, 144 k-points): 2.2 min on 4 vCPUs (AMD EPYC).", "Our DFT code, r²SCAN DFPT Γ-point phonons with their ground state (4 atoms, 144 k-points): 3.0 min on 4 vCPUs (AMD EPYC).", "pydefect, finite-size charge corrections, 12 runs: 2 to 3 s each on 4 vCPUs (AMD EPYC), summing to 25 s.", "Its runs, timed or not, include those on the perfect crystal, and any on an element, but not those behind its hull of competing phases."]}}